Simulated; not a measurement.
{"what": "The least recoil energy that knocks Cl off a surface, as in sputtering and in the ion step of plasma atomic layer etching", "surface": "bare Al(100), then modified (added Cl: 4 in the cell, or 3.1 per nm²)", "kick": "It's given to the Cl atom, along the outward normal.", "series": "Other records change the material, its ending, the modifier, its coverage, the kicked atoms or the angle.", "method": "Born–Oppenheimer molecular dynamics in plane-wave PAW DFT, with r²SCAN in VASP, a cutoff of 400 eV and no dipole correction. It has a shifted 2×2 mesh, Gaussian smearing of 0.2 eV, whose free energy it follows, and the PAW files Al and Cl.", "search": "The kicked atoms are given one common velocity, and the rest start still, at 0 K. Velocity Verlet moves them on VASP's forces, with no thermostat and a time step that keeps each move under about 0.1 Å. As bonds stretch, the electrons are solved again from spin-polarised starts, and a lower state is taken. A trial near the threshold then goes back to about where that state became the lower. The energy that it still gains is added to the outward motion of the kicked atoms and their ligands. A trial ends once the leading atom has turned back, or has come clear, with whatever it carries, by 2.5 Å more than the covalent radii's sum and at least 4 Å, or by 0.8 Å less once it's over the whole slab and pulled by under 0.2 eV/Å. One that does neither in 1.6 ps or 700 steps, or that nears the slab's next image, counts as not leaving. One that is clear counts as leaving if it has energy to spare. That is its kinetic energy along the normal, less the binding that remains and the numerical drift of the total energy, of which a hot molecule, or one with atoms that weren't kicked, is charged only its rise's share. The binding comes from the slab and the fragment calculated apart, each neutral and as it stands. Kicks are tried until one that takes it off and one that doesn't lie within 6%. That assumes that a stronger kick never does less, which can fail where the atom runs into others or can take them with it. Where that seemed likely, a weaker kick was tried too.", "limits": "This is one site and one direction, and counts only the first flight. What leaves is taken to be neutral, and the electrons stay in their lowest state that was found. Their total spin is free to change, which a real flight may be too quick for, and would then cost more. There are no vibrations, which would spread the threshold, and no spin–orbit coupling, which would lower it for a heavy open-shell atom. It isn't the ion energy at which sputtering begins, since an ion passes on only part of its energy, and that has to be turned outwards.", "check_against_measurements": "Three thresholds in r²SCAN were checked against electron-beam damage. A threshold's largest part is the energy to free an atom, which was checked by 24 elements' cohesive energies, without zero-point or spin–orbit terms. In r²SCAN those are a mean of 0.36 eV (6%) off, and the differences between elements 0.51 eV (25%), of which 94% have the right sign. The three thresholds meet the marks that were set beforehand, but those differences miss theirs, of 20%, so a comparison between elemental solids is rough. Its bonds to other elements weren't checked.", "slab": "Al₈₀Cl₄, over 127 Å². The slab was cut from the bulk crystal, with 5 atomic layers. The lowest 2 are held at the bulk's places. The modified layer is the lowest, in r²SCAN+rVV10 in our DFT code, of those that learned potentials proposed after 8,114 trial structures. A plasma leaves a layer that is less ordered, and often thicker. Its lattice is r²SCAN+rVV10's, from our DFT code. Its free atoms were relaxed in r²SCAN in VASP, to a largest force of 0.04 eV/Å.", "threshold_in_r²SCAN": {"eV": 4.64, "between_eV": [4.514, 4.762], "found": "where the spare energy vanishes, by interpolation", "the_Cl_leaves_just_above_it_as": "ClAl"}, "the_kicked_atoms": {"about": "In r²SCAN, before the kick. Bonds are judged by distance, up to 1.25 times the covalent radii's sum, but none is counted between a compound's cations, and only one for an H on a non-metal. Bader's charges scatter by about 0.1 e between like atoms.", "kicked_mass_Da": 35.5, "depth_of_the_Cl_under_the_highest_atom_Å": 0.0, "bonds_to_the_rest_Å": {"Cl–Al": [2.1]}, "Bader_charges_e": {"the_kicked_Cl": -0.8, "mean_of_the_atoms_that_hold_it": {"Al": 1.8}}}, "frozen_removal_energy": {"about": "The energy to take the kicked atoms far away with every atom frozen, theirs and the slab's, as single points on the r²SCAN structure. The slab and the free atoms are each neutral, and each the lowest that a few starting spins led to. The other methods start from r²SCAN's electronic states, and only rVV10 has long-range dispersion. Nothing relaxes, so it's more than a desorption energy.", "eV": {"r²SCAN": 4.66, "r²SCAN+rVV10": 4.72, "PBEsol": 4.76, "RPBE": 4.33}, "the_methods": "agree that it costs energy", "spread_eV": 0.43, "spread_%_of_r²SCAN's": 9.2, "moments_in_r²SCAN_μB": {"free Cl": 1, "the slab that is left": 0.51}, "note": "The slab that is left has 0.4 μB in PBEsol and 0.4 μB in RPBE."}, "trials_in_r²SCAN": [{"kick_eV": 3.844, "outcome": "the Cl turned back", "after_fs": 150, "steps_calculated": 46, "highest_rise_Å": 2.04, "drift_of_the_total_energy_%_of_the_kick": 1.4}, {"kick_eV": 4.278, "outcome": "the Cl turned back", "after_fs": 214, "steps_calculated": 64, "highest_rise_Å": 2.3, "drift_of_the_total_energy_%_of_the_kick": 0.6}, {"kick_eV": 4.514, "outcome": "ClAl comes clear, but would fall back", "after_fs": 200, "steps_calculated": 62, "highest_rise_Å": 2.49, "kinetic_energy_along_the_normal_eV": 0.04, "binding_that_remains_eV": 0.12, "spare_eV": -0.07, "drift_of_the_total_energy_%_of_the_kick": -0.3}, {"kick_eV": 4.762, "outcome": "ClAl leaves", "after_fs": 184, "steps_calculated": 59, "highest_rise_Å": 2.72, "kinetic_energy_along_the_normal_eV": 0.16, "binding_that_remains_eV": 0.1, "spare_eV": 0.07, "drift_of_the_total_energy_%_of_the_kick": -0.1}, {"kick_eV": 5.3, "outcome": "ClAl leaves", "after_fs": 162, "steps_calculated": 57, "highest_rise_Å": 3.15, "kinetic_energy_along_the_normal_eV": 0.46, "binding_that_remains_eV": 0.14, "spare_eV": 0.31, "drift_of_the_total_energy_%_of_the_kick": 0.2}, {"kick_eV": 6.338, "outcome": "Cl comes clear, but would fall back", "after_fs": 178, "steps_calculated": 61, "highest_rise_Å": 4.96, "kinetic_energy_along_the_normal_eV": 0.41, "binding_that_remains_eV": 0.89, "spare_eV": -0.45, "gained_by_changes_of_spin_state_eV": 0.02, "drift_of_the_total_energy_%_of_the_kick": -0.4}, {"kick_eV": 6.668, "outcome": "Cl leaves", "after_fs": 118, "steps_calculated": 49, "highest_rise_Å": 4.27, "kinetic_energy_along_the_normal_eV": 1.23, "binding_that_remains_eV": 0.7, "spare_eV": 0.56, "drift_of_the_total_energy_%_of_the_kick": -0.5}, {"kick_eV": 6.827, "outcome": "Cl leaves", "after_fs": 104, "steps_calculated": 46, "highest_rise_Å": 4.03, "kinetic_energy_along_the_normal_eV": 1.51, "binding_that_remains_eV": 0.66, "spare_eV": 0.87, "gained_by_changes_of_spin_state_eV": 0.02, "drift_of_the_total_energy_%_of_the_kick": -0.3}], "the_slowest_flight_that_left": {"about": "In r²SCAN, after the kick of 4.762 eV. The rise, the kinetic energy and the pull are along the normal, for the centre of mass of the kicked atoms with any ligands that hung on them, less any that have broken away. Their moment is that within the PAW spheres, which hold only part of it.", "columns": ["fs", "rise_Å", "kinetic_energy_eV", "the_cell's_potential_energy_eV", "pull_back_eV_per_Å", "moment_μB"], "rows": [[10.35, 0.51, 3.9, 0.8, 2.53, 0.0], [23.04, 1.04, 2.56, 1.84, 2.47, 0.0], [39.14, 1.55, 1.35, 2.63, 2.2, 0.0], [61.02, 2.01, 0.39, 3.2, 2.09, 0.0], [135.11, 2.54, 0.33, 3.42, 1.93, 0.0]], "hardest_pull_eV_per_Å": 2.59, "at_a_rise_of_Å": 0.69, "as_ClAl_comes_clear": {"angle_from_the_normal_deg": 26, "kinetic_energy_of_its_sideways_motion_eV": 0.04, "kinetic_energy_of_its_rotation_and_vibration_eV": 1.26, "kinetic_energy_of_the_slab_eV": 0.38, "largest_move_of_an_atom_of_the_slab_Å": 0.72}}, "least_energy_of_a_particle_that_could_give_the_kick": {"about": "By the kinematics of one elastic head-on collision, from the r²SCAN threshold. They hold only for one direct hit from behind the atom, as by an electron that has crossed a thin foil, and aren't thresholds for a plasma's ions.", "an_ion_eV": {"He": 12.7, "Ne": 5.02, "Ar": 4.66, "Kr": 5.56, "Xe": 6.93}, "an_electron_keV": 70.2}, "tests_of_the_method": {"The frozen removal energy in r²SCAN on a Γ-centred 3×3 mesh": {"eV": 4.69, "difference_eV": 0.03, "difference_%": 0.7}}, "structure": {"about": "In Å, with atoms counted from 0.", "cell": [[11.281, 0.0, 0.0], [0.0, 11.281, 0.0], [0.0, 0.0, 26.0]], "symbols": ["Al", "Al", "Al", "Al", "Al", "Al", "Al", "Al", "Al", "Al", "Al", "Al", "Al", "Al", "Al", "Al", "Al", "Al", "Al", "Al", "Al", "Al", "Al", "Al", "Al", "Al", "Al", "Al", "Al", "Al", "Al", "Al", "Al", "Al", "Al", "Al", "Al", "Al", "Al", "Al", "Al", "Al", "Al", "Al", "Al", "Al", "Al", "Al", "Al", "Al", "Al", "Al", "Al", "Al", "Al", "Al", "Al", "Al", "Al", "Al", "Al", "Al", "Al", "Al", "Al", "Al", "Al", "Al", "Al", "Al", "Al", "Al", "Al", "Al", "Al", "Al", "Al", "Al", "Al", "Al", "Cl", "Cl", "Cl", "Cl"], "positions": [[1.41, 1.41, 2.0], [1.41, 4.23, 2.0], [1.41, 7.051, 2.0], [1.41, 9.871, 2.0], [4.23, 1.41, 2.0], [4.23, 4.23, 2.0], [4.23, 7.051, 2.0], [4.23, 9.871, 2.0], [7.051, 1.41, 2.0], [7.051, 4.23, 2.0], [7.051, 7.051, 2.0], [7.051, 9.871, 2.0], [9.871, 1.41, 2.0], [9.871, 4.23, 2.0], [9.871, 7.051, 2.0], [9.871, 9.871, 2.0], [2.82, 2.82, 3.994], [2.82, 5.64, 3.994], [2.82, 8.461, 3.994], [2.82, 0.0, 3.994], [5.64, 2.82, 3.994], [5.64, 5.64, 3.994], [5.64, 8.461, 3.994], [5.64, 0.0, 3.994], [8.461, 2.82, 3.994], [8.461, 5.64, 3.994], [8.461, 8.461, 3.994], [8.461, 0.0, 3.994], [0.0, 2.82, 3.994], [0.0, 5.64, 3.994], [0.0, 8.461, 3.994], [0.0, 0.0, 3.994], [4.249, 4.241, 6.084], [4.23, 7.049, 6.085], [4.239, 9.846, 6.048], [4.215, 1.404, 6.065], [7.04, 4.238, 6.077], [7.052, 7.075, 6.107], [7.049, 9.874, 6.102], [7.061, 1.409, 6.08], [9.862, 4.228, 6.065], [9.88, 7.051, 6.072], [9.862, 9.856, 6.107], [9.882, 1.408, 6.078], [1.424, 4.209, 6.047], [1.402, 7.065, 6.078], [1.402, 9.874, 6.085], [1.393, 1.404, 6.068], [5.65, 5.674, 8.18], [5.632, 8.458, 8.155], [5.59, 0.035, 8.086], [5.618, 2.829, 8.135], [8.447, 5.637, 8.107], [8.456, 8.455, 8.193], [8.508, -0.019, 8.164], [8.478, 2.811, 8.079], [0.037, 5.608, 8.078], [0.017, 8.493, 8.149], [0.001, 0.001, 8.173], [0.013, 2.832, 8.099], [2.809, 5.637, 8.087], [2.839, 8.461, 8.077], [2.807, -0.007, 8.09], [2.809, 2.818, 8.145], [7.111, 4.223, 10.064], [6.96, 9.92, 10.057], [7.115, 1.372, 10.109], [5.651, 2.837, 11.787], [9.947, 6.928, 9.985], [9.745, 8.201, 12.159], [9.894, 1.488, 10.108], [9.876, 4.196, 10.137], [1.457, 7.037, 10.1], [1.39, 9.871, 10.186], [1.391, 1.425, 10.146], [1.383, 4.243, 10.187], [4.175, 7.082, 10.118], [4.173, 9.841, 10.166], [4.164, 1.358, 10.159], [4.177, 4.323, 10.162], [-0.121, 9.935, 12.205], [5.699, 2.814, 13.889], [7.711, 9.275, 12.168], [9.825, 7.258, 14.034]], "held_atoms": [0, 1, 2, 3, 4, 5, 6, 7, 8, 9, 10, 11, 12, 13, 14, 15, 16, 17, 18, 19, 20, 21, 22, 23, 24, 25, 26, 27, 28, 29, 30, 31], "kicked_atoms": [83], "direction_of_the_kick": [0, 0, 1], "moves_of_over_0.2_Å_by_the_end_of_the_trial_at_4.762_eV": {"Al 53": [0.05, -0.03, 0.21], "Al 57": [-0.04, -0.03, 0.23], "Al 68": [0.25, -0.12, 0.66], "Al 69": [0.27, -1.0, 3.05], "Al 73": [-0.1, 0.04, 0.19], "Cl 80": [0.39, -0.34, 0.24], "Cl 82": [-0.3, -0.11, -0.08], "Cl 83": [-0.11, 1.67, 2.61]}}, "run_times": ["r²SCAN relaxation in VASP (84 atoms): 1,833 s on 32 vCPUs (AMD EPYC).", "single point in VASP (r²SCAN), 11 runs (82 to 84 atoms): 327 to 1,292 s each on 32 vCPUs (AMD EPYC, Intel Xeon).", "single points of a free atom or molecule in VASP, in several spin states (r²SCAN), 5 runs (1 to 2 atoms): 31 to 134 s each on 16 vCPUs (AMD EPYC, Intel Xeon).", "a leg of a r²SCAN trajectory in VASP, 12 runs (84 atoms): 980 to 9,086 s each on 32 vCPUs (AMD EPYC, Intel Xeon).", "single points in VASP (r²SCAN, r²SCAN+rVV10, PBEsol, RPBE), 2 runs (83 to 84 atoms): 425 to 618 s each on 32 vCPUs (AMD EPYC).", "single points of a free atom or molecule in VASP, in several spin states (r²SCAN, r²SCAN+rVV10, PBEsol, RPBE) (1 atoms): 41 s on 16 vCPUs (AMD EPYC).", "r²SCAN single point in VASP, with Bader's charges by critic2 (84 atoms): 241 s on 32 vCPUs (AMD EPYC)."]}